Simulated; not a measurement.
{"formula": "YNi9Zn2", "space_group": "R-3m", "property": "Bader charges", "method": {"name": "r²SCAN, with Bader's analysis of the density", "program": "our DFT code", "known_error": "In our tests on over 100 crystals, our DFT code's and VASP's mean charges of an element differed by 0.01 e in the median, and by about 0.3 e at most, in perchlorates, where our DFT code's match a calculation with all the electrons."}, "notes": ["Sites are numbered by element in the order of the structure's list, and are given only where an element's atoms differ by 0.05 e or more.", "A Bader charge is not an oxidation state: in a salt it's usually smaller, and in an alloy it also counts how the atoms share the space.", "Our own script averages the atoms' charges, and gives any maximum of the density on a bond between two like atoms of a non-metal or metalloid to those atoms.", "Electrons between the atoms, as in an electride, count as an atom's unless the density has a maximum there."], "caution": "The crystal's structure or ground state is in some doubt; see the notes after the results.", "values": {"mean_charges_e": {"Y": 1.72, "Ni": -0.28, "Zn": 0.39}, "charges_of_unlike_sites_e": {"Ni1": -0.21, "Ni2": -0.33, "Ni3": -0.27}, "mean_basin_volumes_Å3": {"Y": 13.5, "Ni": 12.4, "Zn": 12.8}}, "structure": {"cell": {"a": 4.763, "c": 22.949}, "sites": [["Y", "3a", 0, 0, 0], ["Ni", "3b", 0, 0, 0.5], ["Ni", "6c", 0, 0, 0.3343], ["Ni", "18h", 0.1641, 0.8359, 0.2472], ["Zn", "6c", 0, 0, 0.1451]], "relaxed_in": "r²SCAN", "starting_structure": "a calculated one from the Alexandria database"}, "ground_state": {"method": "r²SCAN", "program": "our DFT code", "energy_above_hull_meV_per_atom": 85, "magnetic_order": "ferromagnetic"}, "notes_on_the_results": {"notes": ["The remaining notes are on the crystal's structure and ground state.", "Another structure of this formula, one from Alexandria in space group P4/mbm, lies 66 meV per atom below the crystal.", "DFT often gives a metal weak moments that the real one lacks, so this one's may not be real."]}, "run_times": {"this_property": ["Our DFT code, r²SCAN single point with Bader charges (12 atoms, 784 k-points, spin-polarised): 63 s on 16 vCPUs (Intel Xeon)."]}}